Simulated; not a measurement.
{"formula": "SrAgCrSe3", "space_group": "P2_1/m", "property": "magnetocrystalline anisotropy and orbital moments", "method": {"name": "r²SCAN with spin–orbit coupling, in the projected form, by second variation", "program": "dft", "known_error": "On insulators with first-row d³ or high-spin d⁵ ions in our tests, it missed the measured anisotropy by up to 0.35 meV per magnetic atom. On eight of those in the DFT code, second variation missed by up to 0.13 meV, which was half of that crystal's measured value, and gave the wrong sign for one with a tiny anisotropy. r²SCAN has no unique form for spins that can tilt. On 60 random magnets with small cells, in the DFT code but with older PAW data and coarser k-meshes, the spin–orbit part in its multicollinear form, which we trust less, differed from the projected form's by a median of 21%, and had the other sign for 6. In the projected form, second variation came within 10% of self-consistent runs for 56 of the 58 of those that had both."}, "notes": ["These values belong to the calculated collinear order, which may well not be the real one, and another order would have others.", "The anisotropy is for 0 K, and includes the dipolar energy. We haven't tested the orbital moments against measurements.", "An element's sites are numbered as they come in the structure.", "The remaining notes are on the crystal's structure and ground state.", "r²SCAN can choose the wrong magnetic order, or give one to a crystal that really has none."], "caution": "Some of these results are doubtful; see the notes after them.", "structure": {"cell": {"a": 7.674, "b": 3.991, "c": 9.308, "beta": 107.11}, "sites": [["Ag", "2e", 0.089, 0.25, 0.0967], ["Sr", "2e", 0.2301, 0.25, 0.7726], ["Cr", "2e", 0.6736, 0.25, 0.6487], ["Se", "2e", 0.1087, 0.25, 0.3789], ["Se", "2e", 0.5493, 0.25, 0.3678], ["Se", "2e", 0.7037, 0.25, 0.9499]], "relaxed_in": "r²SCAN", "starting_structure": "a calculated one from the Open Quantum Materials Database"}, "values": {"anisotropy_constant_MJ_per_m3": 0.051, "anisotropy_energy_meV_per_magnetic_atom": 0.044, "easy_axis": "[1 0 0.22]", "hard_axis": "[0.04 0 1]", "direction_is_clear_of_the_known_error": false, "spin_magnetisation_T": 0.26, "orbital_moments_μB": {"spins along [1 0 0.22]": {"Se1": 0.003, "Se2": 0.007, "Se3": 0.003}, "spins along b": {"Se1": 0.003, "Se2": 0.008, "Se3": 0.001}}}, "ground_state": {"method": "r²SCAN", "program": "dft", "energy_above_hull_meV_per_atom": 78, "magnetic_order": "ferromagnetic", "kind_of_order_is_decided_in_this_method": false}, "notes_on_the_results": {"notes": ["Spin–orbit coupling is added to the collinear state by second variation. In r²SCAN the spin moments within atomic spheres are Cr 2.97, Se1 −0.07, Se2 −0.13 μB. Without spin–orbit coupling, and on a rough k-mesh, the gap is about 0.5 eV.", "The easiest direction comes out as [1 0 0.22]. Spins along b cost 0.044 meV per magnetic atom more, and along [0.04 0 1], the hardest, 0.090. The barrier between the first two is K = 0.051 MJ/m³, to within about 0.001 from the k-points and their smearing. K is less than semilocal functionals usually miss by in an insulator, so which direction is easier isn't settled.", "In meV per magnetic atom, the energy along b less that along [1 0 0.22] is made of +0.061 from spin–orbit coupling in second variation and −0.017 from the dipolar fields between the atoms (without a sample's shape). Half the change in each element's spin–orbit energy is Ag +0.012, Sr −0.002, Cr +0.040, Se +0.012. That splits what two elements cause together equally between them, and would add up to the first part if second order were exact.", "Orbital moments are means over a site's atoms, projected on orthogonalised (Löwdin) atomic orbitals, in second variation, and positive where parallel to the atom's spin.", "The anisotropy field 2|K|/M would be 0.50 T and the hardness 0.99, but no field, magnetic hardness or energy product is given as a value, since K's sign isn't settled.", "The dipolar part is summed over the spin density of the run without spin–orbit coupling. It leaves out each atom's field on itself, taking an atom to be all the points that lie nearest to it. With touching spheres as the atoms, it would be −0.015 meV per magnetic atom, in place of −0.017.", "In its projected form, r²SCAN sees the spin density only along the direction that is being tested, so a tilt of the spins away from that direction has no exchange field.", "The finest k-mesh has 560 points, with a smearing of 0.05 eV. The directions are compared by their free energies at that smearing. The PAW data and the cutoff, of 528 eV, are the defaults of the DFT code.", "The remaining notes are on the crystal's structure and ground state.", "The magnetic order is undecided, since the lowest states are too close to rank with confidence.", "The gap depends on the order: in r²SCAN and on the same k-points, another state, with opposed spins and no net moment, has a gap that is 0.10 eV wider.", "Without a U, the gap in r²SCAN of a compound with moments on an open d shell can be several times too narrow."]}, "run_times": {"this_property": ["r²SCAN single point (12 atoms, 70 k-points, spin-polarised): 80 s on 4 vCPUs (Intel Xeon).", "NumPy and SciPy, dipolar sum over the spin density: 24 s on 4 vCPUs (Intel Xeon).", "r²SCAN single point with force-theorem magnetic anisotropy, continued from the converged state, 2 runs (12 atoms, 70 k-points, spin-polarised): 3.5 min and 11 min (560-point k-mesh for the non-self-consistent bands) on 4 vCPUs (Intel Xeon).", "Together these used 66 vCPU-minutes."]}}